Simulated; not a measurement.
{"formula": "Sr6Sc2Al4O15", "space_group": "C2", "property": "point defect", "of": {"defect": "O vacancy", "site": ["O", "2a", 0, 0.4846, 0]}, "method": {"name": "DD-RSH-CAM supercell at one k-point, with the atoms held where r²SCAN left them after a search in PBEsol, and corrected for its size", "program": "VASP 6.6.1, with our DFT code for the band gap and the permittivities, and pydefect 0.10.1 for the correction", "known_error": "Seven anion vacancies' levels were 0.2 eV from measured ones on average."}, "notes": ["Only the nearest neighbours are listed, so longer bonds may be left out.", "In our tests on nine oxides of Zn, Cd or main-group metals, DD-RSH-CAM's gap was always wider than the measured one, by 0.7 eV on average. So this gap may be too wide, and levels may lie nearer one edge or both than is given.", "The remaining notes are on the crystal's structure and ground state.", "The gap in r²SCAN is typically 20 to 30% too narrow, by our tests."], "caution": "Some of these results are doubtful; see the notes after them.", "structure": {"cell": {"a": 17.215, "b": 5.626, "c": 7.559, "beta": 91.33}, "sites": [["Sr", "2a", 0, 0, 0], ["Sr", "2b", 0, 0.9401, 0.5], ["Sr", "4c", 0.1621, 0.5464, 0.9722], ["Sr", "4c", 0.1736, 0.5268, 0.4983], ["Sc", "4c", 0.1583, 0.0263, 0.2489], ["Al", "4c", 0.0153, 0.5007, 0.2283], ["Al", "4c", 0.1923, 0.0352, 0.7552], ["O", "2a", 0, 0.4846, 0], ["O", "4c", 0.0549, 0.2225, 0.2779], ["O", "4c", 0.0707, 0.6064, 0.6894], ["O", "4c", 0.0874, 0.7222, 0.2537], ["O", "4c", 0.1401, 0.03, 0.9535], ["O", "4c", 0.1616, 0.0296, 0.5303], ["O", "4c", 0.2383, 0.3012, 0.2278], ["O", "4c", 0.2472, 0.3006, 0.7664]], "relaxed_in": "r²SCAN", "starting_structure": "a guess, made by putting other elements into another crystal's structure, and relaxing or resizing it with learned potentials"}, "values": {"host_band_gap_eV": 7.46, "stable_charges": null, "transition_levels": [{"charges": "+2/0", "above_valence_band_eV": null, "below_conduction_band_eV": null}]}, "ground_state": {"method": "r²SCAN", "program": "our DFT code", "energy_above_hull_meV_per_atom": 0, "magnetic_order": "none"}, "notes_on_the_results": {"notes": ["Charges from +2 to 0 were calculated, in a supercell of 108 atoms whose images lie 11.7 Å apart. There, at one mean-value k-point, away from Γ, VASP relaxed ten defect structures with PBEsol, and then, with r²SCAN, the best at each charge that the defect held. A relaxation stops, often at its first step in the second functional, once it is predicted to gain under 4 meV more in the first or 8 meV in the second, and that gain is counted. One that runs out of steps may have up to 50 meV left. The size correction (after Kumagai and Oba) uses a static permittivity of 13.2 to 18.2 by axis. Of three sites it is on the one that is lowest at a charge of +2, by 0.51 and 1.14 eV in PBEsol. Its other charges were started only there, and on another site its levels may differ. Of the eight sites that O has, only three were calculated.", "VASP then ran DD-RSH-CAM on two of the defect's structures and on the perfect cell, with the atoms held. Those are the states that were stable in r²SCAN or might become so, and the hybrid hasn't tested any other charge. The valence-band top is the perfect cell's highest level, moved by r²SCAN's step from its k-point to the true top, and the gap of 7.5 eV is DD-RSH-CAM's by our DFT code. DD-RSH-CAM's share of exact exchange falls from 100% at short range to 30% at long range, which is the inverse of the crystal's electronic permittivity, and is half way between at 0.3 Å.", "As the Fermi level rises through the gap, the defect's charge seems to go from +2 to 0. (+2/0) isn't settled: at a charge of +1, the search for a trapped electron found only one that has at most a quarter of its orbital on any one atom, and whose depth this method can't give. Such a carrier can still be a small polaron that one atom shares with its neighbours. By r²SCAN or r²SCAN+rVV10, with the self-interaction taken out, most that we examined had over two thirds of their orbital on seven atoms. Whatever that state's energy, the charges +2 and 0 cross 5.03 eV above the valence-band top and 2.43 eV below the conduction-band bottom. The charge of 0 may not be stable at all, since the state at a charge of +1 may lie lower. No negative state was found to be stable in the gap.", "Counting from the valence-band top, the study from r²SCAN's energies, in HSE06's gap of 5.8 eV, has (+2/0) unsettled at 3.77 eV. Not all of that study's levels are settled.", "At a charge of +2, one O atom nearby moves 1.1 Å towards the site, and then has 2 Al at 1.80 to 1.88 Å and 2 Sr at 2.50 to 2.66 Å, while one other O atom moves 1.1 Å towards the site. At a charge of 0, its 2 nearest Al (at first 1.74 Å away) move about 0.3 Å inwards.", "At a charge of 0 at least one starting structure didn't settle, or rearranged the whole cell, and is left out. No run was made at a negative charge, since the search stops where PBEsol shows no level of the defect's own for more electrons, so such a state isn't ruled out."]}, "run_times": {"this_property": ["Our DFT code, r²SCAN DFPT permittivity and Born charges with their ground state (27 atoms, 24 k-points, further k-points of its own for the field's response): 16 s on 16 vCPUs (AMD EPYC).", "Our DFT code, RPA@r²SCAN dielectric matrix at one q-point with its ground state (27 atoms, 3 k-points, 1,527 empty bands, 150 eV screening cutoff): 4.3 min on 16 vCPUs (Intel Xeon).", "Our DFT code, DD-RSH-CAM single point (27 atoms, 15 k-points): 3.4 min on 16 vCPUs (Intel Xeon).", "Our DFT code, DD-RSH-CAM's screened stand-in single point with band energies (27 atoms, 15 k-points, bands at 2 k-points): 93 s on 16 vCPUs (Intel Xeon).", "Our DFT code, r²SCAN single point (27 atoms, 24 k-points): 25 s on 4 vCPUs (Intel Xeon).", "Our DFT code, HSE06 single point with band energies (27 atoms, 15 k-points, bands at 2 k-points): 97 s on 16 vCPUs (Intel Xeon).", "Our DFT code, r²SCAN single point with band energies (27 atoms, 50 k-points, bands at 4 k-points): 13 s on 16 vCPUs (Intel Xeon).", "Our DFT code, r²SCAN DFPT Γ-point phonons, permittivity and Born charges with their ground state (27 atoms, 24 k-points, further k-points of its own for the field's response): 82 s on 16 vCPUs (Intel Xeon).", "pydefect, finite-size charge corrections, 14 runs: 2 to 6 s each on 4 vCPUs, summing to 43 s.", "Its runs, timed or not, include those on the perfect crystal, and the semilocal search for the defect's structures."]}}